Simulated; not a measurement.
{"formula": "Yb2GaAsO6", "space_group": "C2/m", "property": "plasma frequency and Fermi velocity", "method": {"name": "r²SCAN", "program": "The DFT code and BoltzTraP2 26.3.1", "known_error": "In our tests on 28 metals, its plasma frequencies missed the measured ones by 13% in the median and were mostly too high, most of all in the magnets Fe and FeSn, at 1.7 and 2.6 times the measured."}, "notes": ["BoltzTraP2 interpolated the bands from 2457 irreducible k-points. The sums over the Fermi surface are at 300 K, without spin–orbit coupling. The plasma frequency is Drude's, unscreened. All electrons are taken to have one mean free path λ, which isn't calculated. Correlations that make electrons heavier are left out.", "These are the figures of the magnetic order that is given, and can change much with that order.", "The remaining notes are on the crystal's structure and ground state.", "r²SCAN binds trivalent Yb too weakly, by about 0.6 eV for each Yb atom beyond its usual error, and divalent YbCl₂ by 0.4, in our tests against measurement. It also puts Yb's filled 4f levels too high, which narrows the gap of a compound of divalent Yb or closes it.", "r²SCAN can give a metal moments that are too large, or that the real one lacks, and can choose the wrong order."], "caution": "The crystal's structure or ground state is in some doubt; see the notes after the results.", "values": {"plasma_frequency_eV": 1.62, "rms_fermi_velocity_1e5_m_per_s": 0.85, "resistivity_times_mean_free_path_1e-16_ohm_m2": 32.5, "lowest_plasma_frequency_eV": 1.43, "highest_plasma_frequency_eV": 1.75, "resistivity_times_mean_free_path_along_best_axis_1e-16_ohm_m2": 28.0, "resistivity_times_mean_free_path_along_worst_axis_1e-16_ohm_m2": 39.2}, "structure": {"cell": {"a": 9.35, "b": 5.38, "c": 5.421, "beta": 125.18}, "sites": [["Yb", "4i", 0.2496, 0, 0.7332], ["Ga", "2a", 0, 0, 0], ["As", "2d", 0, 0.5, 0.5], ["O", "4i", 0.2557, 0, 0.1634], ["O", "8j", 0.0522, 0.2523, 0.3074]], "relaxed_in": "r²SCAN", "starting_structure": "a calculated one from the Alexandria database"}, "ground_state": {"method": "r²SCAN", "program": "dft", "energy_above_hull_meV_per_atom": 248, "magnetic_order": "antiferromagnetic"}, "notes_on_the_results": {"notes": ["The plasma frequency is 1.75 eV along b, 1.64 at 8° from a and 1.43 at 8° from the normal to the ab plane, with a root mean square of 1.62. On their own k-mesh, these sums have 1.52 states per eV and atom at the Fermi level.", "The resistivity times λ is 28.0 × 10⁻¹⁶ Ω m² along b, 32.0 at 10° from a and 39.2 at 10° from the normal to the ab plane, with a harmonic mean of 32.5.", "The remaining notes are on the crystal's structure and ground state.", "The crystal's relaxation began in space group I4/m with 10 atoms in the primitive cell, and didn't keep that symmetry.", "With an open 4f shell on Yb, the crystal may really have a gap: in our tests r²SCAN left none in NaYbS₂, to which HSE06 gave 2.2 eV.", "Spin–orbit coupling takes the ground state's largest spin moment from 0.35 to 0.22 μB."]}, "run_times": {"this_property": ["r²SCAN single point with band energies, 7 runs (10 atoms, 9×9×9 k-mesh, spin-polarised): from 1.8 min (bands at 320 k-points) to 2.7 min (bands at 868 k-points) on 16 vCPUs (Intel Xeon), summing to 15 min.", "BoltzTraP2, band interpolation and Boltzmann transport, 3 runs (10 atoms, 10 bands): from 7 s (365 irreducible k-points) to 31 s (2,457 irreducible k-points) on 4 vCPUs, summing to 46 s.", "Together these used 4.1 vCPU-hours."]}}